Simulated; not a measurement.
{"formula": "SrIn6Sn4", "space_group": "P-6m2", "property": "optical response and colour of a metal", "method": {"name": "r²SCAN", "program": "dft", "known_error": "In our tests on 21 metals, its reflectance near 633 nm missed the measured one by 4 percentage points in the median, but by 19 to 28 in copper, TiN and AuAl₂, and in an earlier test by 38 in VN."}, "notes": ["The spectrum is that of independent particles, without local fields or spin–orbit coupling. The free electrons' damping isn't calculated, but taken as 0.1 eV. The transitions between bands are smeared by 0.1 eV, and their lifetimes, which would smooth peaks and dips, are left out.", "A reflectance is a flat surface's at normal incidence, and the colour is that of its mirror reflection in daylight. They and ε are means over polarisations. The film is free-standing and has that mean ε, and the sunlight is AM1.5G. The sphere is far smaller than the wavelength, and a value for a range is a mean over photon energy. The dip is the lowest clear local minimum from 390 to 750 nm, and its place is only rough.", "The lowest plasmon is taken as the first energy at which ε₁ rises through zero with an ε₂ under 2, or under 5 if that zero is sharp. The strongest peak of energy loss can lie far higher. Over 8 eV ε₁ often grazes zero, so the plasmon can be many eV wide, and another zero could have counted. Its energy hasn't been tested against measurement.", "The remaining notes are on the crystal's structure and ground state.", "r²SCAN puts grey tin, the reference for Sn, about 0.1 eV per atom too far below white tin, the metal (against the real difference in Mehl et al., arXiv:2010.07168). So a metal's formation energy can be about 0.1 eV too high for each Sn atom, as our fit to measured intermetallics also finds, with a wide scatter. That changes its energy above the hull only where elemental Sn is a competing phase."], "structure": {"cell": {"a": 9.289, "c": 4.288}, "sites": [["Sr", "1a", 0, 0, 0], ["In", "3j", 0.5388, 0.4612, 0], ["In", "3k", 0.1934, 0.8066, 0.5], ["Sn", "1c", "1/3", "2/3", 0], ["Sn", "3k", 0.8158, 0.1842, 0.5]], "relaxed_in": "r²SCAN", "starting_structure": "a calculated one from the Alexandria database"}, "values": {"unscreened_plasma_energy_of_free_electrons_eV": 4.55, "least_unscreened_plasma_energy_over_polarisations_eV": 4.35, "polarisation_of_plasmon_and_onset": "along c", "lowest_plasmon_eV": 11.69, "interband_onset_eV": null, "reflectance_percent": {"450 nm": 75, "550 nm": 73, "633 nm": 74, "650 nm": 74}, "permittivity_at_633_nm": {"ε1": -22, "ε2": 27}, "dip_in_reflectance": {"wavelength_nm": 580, "reflectance_percent": 72}, "interband_ε2": {"0.5 eV": 129, "0.75 eV": 104, "1 eV": 61, "1.25 eV": 53, "1.5 eV": 42, "2 eV": 25, "3 eV": 12, "5 eV": 2.4}, "plasmonic_quality_−ε1/ε2_at_633_nm": 0.81, "colour_CIELAB": {"L*": 89, "a*": 0, "b*": -2, "C*": 2}, "sunlight_absorbed_by_an_opaque_piece_percent": 25, "daylight_through_a_10_nm_film_percent": 14, "width_of_hyperbolic_range_eV": 0.0, "absorption_of_a_small_sphere_in_water_um2_per_um3": {"400 to 700 nm": 8.5, "700 to 1350 nm": 2.7}, "mean_interband_ε2_from_800_to_2500_nm": 74}, "ground_state": {"method": "r²SCAN", "program": "dft", "energy_above_hull_meV_per_atom": 122, "magnetic_order": "none"}, "notes_on_the_results": {"notes": ["The free electrons' plasma energy is 4.55 eV (4.3 across c and 4.9 along c). The plasmon is given for light polarised along c, where the crystal conducts best. With the transitions between bands, the lowest plasmon lies at 11.69 eV, where that polarisation's ε₁ rises through zero and ε₂, with the free electrons' part, is 0.21.", "For light polarised along c, the ε₂ of the transitions between bands is already over 1 at 0.3 eV, the lowest energy that is looked at, so no onset is given. A clear window, in which it stays under 1 just above the plasmon, is looked for only where the plasmon lies under 5 eV.", "At 633 nm, by axis, ε is −28 + 28i across c and −7.8 + 24i along c. Depending on the polarisation, it reflects 79% across c and 63% along c, a contrast of 16 points.", "The absorption of a small sphere of it in water has no strong, clear peak between 0.5 and 5 eV, but rises to 110 μm² per μm³ by 5 eV. The sphere's plasmon needs ε₁ near −3.5 and a small ε₂."]}, "run_times": {"this_property": ["r²SCAN single point with independent-particle optics (11 atoms, 250 k-points, 166 bands, k·p interpolation between the k-points): 4.2 min on 4 vCPUs (Intel Xeon)."]}}